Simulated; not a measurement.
{"formula": "ScNiBi", "space_group": "F-43m", "property": "point defect", "of": {"defect": "Ni vacancy"}, "method": {"name": "HSE06 supercell at one k-point, with the atoms held where r²SCAN left them after a search in PBEsol, and corrected for its size", "program": "VASP 6.6.1, with our DFT code for the band gap and the permittivities, and pydefect 0.10.1 for the correction", "known_error": "This sort of defect wasn't checked systematically, but donors' levels deeper than 0.1 eV were 0.3 eV from measured ones on average, and anion vacancies' 0.5 eV."}, "notes": ["Charges from +2 to −2 were calculated, in a supercell of 48 atoms whose images lie 10.8 Å apart. There, at one mean-value k-point, away from Γ, VASP relaxed ten defect structures with PBEsol, and then, with r²SCAN, the best at each charge that the defect held. A relaxation stops, often at its first step in the second functional, once it is predicted to gain under 4 meV more in the first or 8 meV in the second, and that gain is counted. One that runs out of steps may have up to 50 meV left. The size correction (after Kumagai and Oba) uses a static permittivity of 24.", "The remaining notes are on the crystal's structure and ground state.", "Without spin–orbit coupling, the gap in r²SCAN of a compound of Pb, Bi or Po can be far wider than the real one, as it is in PbTe and Bi₂Te₃."], "values": {"host_band_gap_eV": 0.26, "stable_charges": [0], "transition_levels": []}, "structure": {"cell": {"a": 6.21}, "sites": [["Sc", "4a", 0, 0, 0], ["Ni", "4c", 0.25, 0.25, 0.25], ["Bi", "4b", 0.5, 0.5, 0.5]], "relaxed_in": "r²SCAN", "starting_structure": "a calculated one from the Materials Project"}, "ground_state": {"method": "r²SCAN", "program": "our DFT code", "energy_above_hull_meV_per_atom": 0, "magnetic_order": "none"}, "notes_on_the_results": {"notes": ["VASP then ran HSE06 on one of the defect's structures and on the perfect cell, with the atoms held. Those are the states that were stable in r²SCAN or might become so, and the hybrid hasn't tested any other charge. The valence-band top is the perfect cell's highest level, moved by r²SCAN's step from its k-point to the true top, and the gap of 0.3 eV is HSE06's by our DFT code. These values leave out spin–orbit coupling, which narrows the ground state's gap by 0.05 eV.", "The defect is neutral at every Fermi level, with no level found in the gap. No positive state was found to be stable in the gap. No negative state was found to be stable in the gap.", "Counting from the valence-band top, the study from r²SCAN's energies, in the same gap, has no level in the gap.", "At a charge of 0, its 4 nearest Sc (at first 2.69 Å away) move about 0.05 Å inwards, and its 4 nearest Bi (at first 2.69 Å away) move about 0.05 Å inwards."]}, "run_times": {"this_property": ["Our DFT code, r²SCAN single point (3 atoms, 6×6×6 k-mesh): 5 s on 4 vCPUs (AMD EPYC).", "Our DFT code, HSE06 single point with band energies (3 atoms, 6×6×6 k-mesh, bands at 1 k-point): 13 s on 16 vCPUs (AMD EPYC).", "Our DFT code, r²SCAN single point with band energies (3 atoms, 7×7×7 k-mesh, bands at 4 k-points): 6 s on 4 vCPUs (AMD EPYC).", "Our DFT code, r²SCAN DFPT Γ-point phonons, permittivity and Born charges with their ground state (3 atoms, 7×7×7 k-mesh, further k-points of its own for the field's response): 20 s on 4 vCPUs (AMD EPYC).", "pydefect, finite-size charge corrections, 8 runs: 2 s each on 4 vCPUs, summing to 16 s.", "Its runs, timed or not, include those on the perfect crystal, and the semilocal search for the defect's structures."]}}